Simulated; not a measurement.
{"formula": "Y2InBi", "space_group": "Cmcm", "property": "electric field gradients and quadrupole couplings", "method": {"name": "r²SCAN+rVV10", "program": "dft", "known_error": "In our tests on 74 crystals, 83 quadrupole couplings of various elements lay typically 10% from the measured ones, and within 25% four times in five, though small ones can be far off."}, "notes": ["The gradients are for atoms at rest. Vzz is the tensor's principal value of largest size. A coupling is the size of eQVzz/h, for the isotope's tabulated quadrupole moment Q (Stone, IAEA, INDC(NDS)-0833, 2021, and for Bi arXiv:2503.19488). A site's number counts its element's sites in the structure's order. The gradients are calculated with harder PAW data than usual, which can change the gradients at elements other than Bi by about a tenth.", "Spin–orbit coupling is left out, which can move the gradients at and beside In and Bi. In our tests it moved some heavy elements' by next to nothing, and Bi's in Bi₂Se₃ by over half."], "caution": "Some of these results are doubtful; see the notes after them.", "structure": {"cell": {"a": 4.522, "b": 23.912, "c": 4.397}, "sites": [["Y", "4c", 0, 0.0612, 0.25], ["Y", "4c", 0, 0.3198, 0.25], ["In", "4c", 0, 0.4592, 0.25], ["Bi", "4c", 0, 0.1886, 0.25]], "relaxed_in": "r²SCAN+rVV10", "starting_structure": "a calculated one from the Alexandria database"}, "values": {"sites": {"Y1": {"Vzz_1e21_V_per_m2": 2.21, "asymmetry": 0.64}, "Y2": {"Vzz_1e21_V_per_m2": 0.37, "asymmetry": 0.71}, "In": {"Vzz_1e21_V_per_m2": -9.54, "asymmetry": 0.57, "isotope": "115In", "quadrupole_coupling_size_MHz": 178, "highest_NQR_line_MHz": 28.9}, "Bi": {"Vzz_1e21_V_per_m2": -9.83, "asymmetry": 0.24, "Vzz_axis": "along b (towards a neighbouring Y)", "isotope": "209Bi", "quadrupole_coupling_size_MHz": 100, "highest_NQR_line_MHz": 16.6}}}, "ground_state": {"method": "r²SCAN+rVV10", "program": "dft", "energy_above_hull_meV_per_atom": 23, "magnetic_order": "none"}, "notes_on_the_results": {"notes": ["By Löwdin's projections, Bi's p orbital along the axis of Vzz holds 1.33 electrons, and the two across it 1.32 each on average. These counts move charge from anions to cations, so they compare only between sites with like neighbours, and to about 0.03 electron. In our tests an imbalance of under 0.2 electron followed the gradient poorly.", "At Y1, Y2 and In, a coarser mesh of k-points may change the gradient by up to a quarter, or by 0.04 × 10²¹ V/m² where it is small."]}, "run_times": {"this_property": ["r²SCAN+rVV10 single point with electric field gradients, 2 runs (8 atoms, 800 eV cutoff): 26 s (800 k-points) and 63 s (1,728 k-points) on 16 vCPUs (AMD EPYC).", "r²SCAN+rVV10 single point (8 atoms, 495 k-points): 15 s on 16 vCPUs (AMD EPYC).", "Together these used 28 vCPU-minutes."]}}